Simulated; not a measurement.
{"formula": "BaZnAsF", "space_group": "P4/nmm", "property": "Seebeck coefficient against doping and temperature", "of": {"carriers": "electrons"}, "method": {"name": "Boltzmann equation at a constant relaxation time, on r²SCAN's bands with spin–orbit coupling", "program": "The DFT code and BoltzTraP2 26.3.1", "known_error": "In our tests on 18 doped crystals with gaps under 1 eV in r²SCAN, it missed 76 measured coefficients by 24 μV/K in the median, and nine in ten by under 100. Our checks add no k-points between the lines that a note describes, so a value can occasionally be off by several times what they show, above all where many bands cross near an edge, as in a supercell."}, "notes": ["The undoped values hang on the gap, and the coefficient above all on the assumption that electrons and holes have the same relaxation time. At 300 K they hold only for a perfect crystal, since a real one's defects can outnumber so few carriers.", "Each mass is that of one parabolic band with as many electrons and the same conductivity or Seebeck coefficient. Those are of the electrons alone, and count the undoped crystal's own among them.", "While one sign of carrier conducts, the coefficient depends on how the relaxation time changes with energy, and not on its length. The second set of values has scattering in proportion to the density of states, which in doped crystals missed measurements by more, nearly always falling short, and sometimes had the wrong sign.", "The highest power factor is sought among the dopings of 10¹⁷ to 10²¹ per cm³ that give the coefficient the carriers' own sign, and leave the Fermi level within 0.5 eV of the gap.", "Doping only moves the Fermi level in the static crystal's bands, which is crude at 10²¹ per cm³. Phonon drag and polarons are left out, and whether the crystal can be so doped or so heated isn't calculated."], "caution": "Some of these results are doubtful; see the notes after them.", "values": {"net_doping_per_cm3": [1e+18, 1e+19, 1e+20, 1e+21], "seebeck_coefficient_microvolt_per_K": {"300 K": [-378, -191, -49, null], "600 K": [-410, -267, -91, null], "900 K": [-188, -274, -122, null]}, "seebeck_coefficient_with_scattering_by_density_of_states_microvolt_per_K": {"300 K": [-324, -144, -42, null], "600 K": [-405, -231, -75, null], "900 K": [-320, -267, -102, null]}, "seebeck_coefficient_by_axis_microvolt_per_K": {"a": {"300 K": [-378, -192, -50, null], "600 K": [-411, -268, -91, null], "900 K": [-187, -274, -122, null]}, "c": {"300 K": [-340, -148, -11, null], "600 K": [-394, -207, -37, null], "900 K": [-317, -237, -66, null]}}, "conductivity_over_relaxation_time_1e18_per_ohm_m_s": {"300 K": [0.12, 1.2, 11, null], "600 K": [0.13, 1.1, 10, null], "900 K": [0.51, 1.2, 9.8, null]}, "conductivity_over_relaxation_time_by_axis_1e18_per_ohm_m_s": {"a": {"300 K": [0.17, 1.7, 16, null], "600 K": [0.19, 1.6, 15, null], "900 K": [0.76, 1.8, 15, null]}, "c": {"300 K": [0.0096, 0.085, 0.28, null], "600 K": [0.0068, 0.056, 0.26, null], "900 K": [0.016, 0.044, 0.23, null]}}, "undoped_seebeck_coefficient_microvolt_per_K": {"300 K": -384, "600 K": -220, "900 K": -147}, "undoped_seebeck_coefficient_with_scattering_by_density_of_states_microvolt_per_K": {"300 K": -770, "600 K": -432, "900 K": -319}, "undoped_seebeck_coefficient_by_axis_microvolt_per_K": {"a": {"300 K": -373, "600 K": -216, "900 K": -145}, "c": {"300 K": -923, "600 K": -482, "900 K": -326}}, "undoped_conductivity_over_relaxation_time_1e18_per_ohm_m_s": {"300 K": 0.00017, "600 K": 0.054, "900 K": 0.47}, "undoped_conductivity_over_relaxation_time_by_axis_1e18_per_ohm_m_s": {"a": {"300 K": 0.00025, "600 K": 0.08, "900 K": 0.7}, "c": {"300 K": 9.8e-06, "600 K": 0.0022, "900 K": 0.014}}, "undoped_carriers_of_each_sign_per_cm3": {"300 K": 1000000000000000.0, "600 K": 3.5e+17, "900 K": 3.2e+18}, "fermi_level_above_the_conduction_band_bottom_eV": {"300 K": [-0.05, 0.03, 0.18, null], "600 K": [-0.14, -0.02, 0.18, null], "900 K": [-0.17, -0.08, 0.16, null]}, "conductivity_mass_in_electron_masses": {"300 K": [0.24, 0.24, 0.27, null], "600 K": [0.25, 0.25, 0.27, null], "900 K": [0.26, 0.27, 0.29, null]}, "seebeck_mass_in_electron_masses": {"300 K": [0.4, 0.41, 0.36, null], "600 K": [0.4, 0.39, 0.35, null], "900 K": [0.37, 0.37, 0.33, null]}, "highest_power_factor_over_relaxation_time_1e10_W_per_m_K2_s": {"300 K": 4.8, "600 K": 11, "900 K": 16}, "doping_at_that_power_factor_per_cm3": {"300 K": 2e+19, "600 K": 4e+19, "900 K": 6e+19}, "seebeck_coefficient_at_that_power_factor_microvolt_per_K": {"300 K": -136, "600 K": -160, "900 K": -163}, "gap_of_these_bands_eV": 0.5}, "structure": {"origin_choice": 2, "cell": {"a": 4.234, "c": 9.565}, "sites": [["Ba", "2c", 0.25, 0.25, 0.3366], ["Zn", "2a", 0.75, 0.25, 0], ["As", "2c", 0.25, 0.25, 0.8455], ["F", "2b", 0.75, 0.25, 0.5]], "relaxed_in": "r²SCAN", "starting_structure": "a calculated one from the Materials Project"}, "ground_state": {"method": "r²SCAN", "program": "dft", "energy_above_hull_meV_per_atom": 0, "magnetic_order": "none"}, "notes_on_the_results": {"notes": ["The undoped crystal's own electrons and holes change the coefficient by 10 μV/K or more up to 10¹⁸ per cm³ at 600 K and up to 10¹⁹ at 900 K, and the second set's often at heavier doping and lower temperature too. Those values hang on the gap, and on giving electrons and holes the same relaxation time. r²SCAN usually makes a gap too narrow. HSE06 gives these bands a gap of 0.91 eV.", "The bands have a gap of 0.50 eV, against a gap of 0.59 eV without spin–orbit coupling.", "Within 0.3 eV of their bottom, the conduction bands have minima at Γ (one valley).", "The sums count the calculated bands' states within 1.2 eV of the band edges, with BoltzTraP2's limit on the Fermi function's argument (fd._FD_XMAX) set to 60. For the second set, our script finds the mean squared velocity at each energy in bins of 0.005 meV, on up to eight randomly shifted k-meshes.", "BoltzTraP2 interpolated the bands from 483 k-points that symmetry leaves distinct, and misses further points near the edges by about 1 meV. The crystal's lattice planes lie up to 9.6 Å apart, so each k-point near a band edge was put on a line of 16 across the zone, at right angles to those planes. As a check, the sums were repeated with lines of half as many, and with a Fourier series that is smoother from one line to the next, each time with other random shifts. That changes the given tables of Seebeck coefficients and conductivities by 1% or less, with a coefficient's size taken as at least 86 μV/K and at most 500.", "A null Seebeck coefficient at one doping is where the Fermi level would lie over 0.5 eV beyond the gap, which wasn't calculated.", "The values without an axis are for grains of all orientations side by side. It can conduct under 5% as well along c as it does at best, so the coefficient there is of little use, and a few carriers of the other sign can set it.", "The remaining notes are on the crystal's structure and ground state.", "At its size, the gap in r²SCAN is typically 20 to 40% too narrow, by our tests, and can be under half the real one."]}, "run_times": {"this_property": ["r²SCAN+SOC single point with band energies, 3 runs (8 atoms, 100 k-points): from 27 s (bands at 40 k-points) to 46 s (bands at 111 k-points) on 16 vCPUs (Intel Xeon), summing to 1.8 min.", "r²SCAN+SOC single point with band energies, 3 runs (8 atoms, 100 k-points): from 40 s (bands at 7 k-points) to 9.3 min (bands at 142 k-points) on 4 vCPUs (Intel Xeon), summing to 19 min.", "BoltzTraP2, band interpolation and Boltzmann transport, 3 runs (8 atoms, 4 bands): from 21 s (276 irreducible k-points) to 25 s (483 irreducible k-points) on 4 vCPUs (AMD EPYC), summing to 68 s.", "BoltzTraP2, band interpolation and search for valleys (8 atoms, 4 bands, 205 irreducible k-points): 7 s on 4 vCPUs (AMD EPYC).", "Together these used 1.8 vCPU-hours."]}}